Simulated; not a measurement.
{"formula": "Ba3Ir2O9", "space_group": "R-3c", "property": "Raman spectrum", "method": {"name": "harmonic modes at Γ, from force constants by displacements in r²SCAN, and Raman tensors by perturbation theory in PBEsol, with Placzek's formula for a powder's areas at 532 nm and 300 K, off resonance", "program": "The DFT code, with our own scripts for the modes, their symmetries and their areas", "known_error": "In our tests on 11 magnets with a gap, ten of them with a U, half of 62 measured Raman lines were met within 1.2%, and nine in ten within 3.8%."}, "notes": ["Strongest means of largest area. Widths aren't calculated, and a narrow line may stand taller.", "At third order the DFT code takes a magnet only in a GGA without a U, whose gap is usually far too narrow, and the response may then be several times too large. So the lines' areas, the permittivity and any longitudinal frequency are unsettled, and nothing that rests on them counts as a value.", "Only a few kinds of bond are examined in naming a mode's motion, so it may also stretch others.", "Scattering by magnons is left out.", "The values leave out spin–orbit coupling.", "The remaining notes are on the crystal's structure and ground state.", "With spin–orbit coupling a gap in r²SCAN is usually too narrow, so it needn't be nearer the real one than the gap without.", "The magnetic orders were compared without spin–orbit coupling, which is strong on Ir, and can change which is lowest.", "r²SCAN can choose the wrong magnetic order, or give one to a crystal that really has none."], "caution": "Some of these results are doubtful; see the notes after them.", "structure": {"cell": {"a": 10.042, "c": 14.025}, "sites": [["Ba", "18e", 0.3361, 0, 0.25], ["Ir", "12c", 0, 0, 0.1498], ["O", "18e", 0.852, 0, 0.25], ["O", "36f", 0.0013, 0.1635, 0.4127]], "relaxed_in": "r²SCAN", "starting_structure": "a calculated one from the Alexandria database"}, "values": {"lines_allowed_by_symmetry": 20, "strongest_line_cm-1": null, "strongest_line_percent_of_area": null, "strongest_line_efficiency_1e-9_per_cm_per_sr": null, "total_efficiency_1e-9_per_cm_per_sr": null, "lines": [{"frequency_cm-1": 60, "symmetry": "Eg", "area_percent_of_strongest": null, "kinetic_energy_and_motion": "Ba 97%"}, {"frequency_cm-1": 82, "symmetry": "Eg", "area_percent_of_strongest": null, "kinetic_energy_and_motion": "Ba 49%, Ir 41%"}, {"frequency_cm-1": 89, "symmetry": "A1g", "area_percent_of_strongest": null, "kinetic_energy_and_motion": "Ba 99%"}, {"frequency_cm-1": 105, "symmetry": "Eg", "area_percent_of_strongest": null, "kinetic_energy_and_motion": "Ba 67%, Ir 25%"}, {"frequency_cm-1": 116, "symmetry": "Eg", "area_percent_of_strongest": null, "kinetic_energy_and_motion": "Ba 51%, Ir 38%"}, {"frequency_cm-1": 132, "symmetry": "Eg", "area_percent_of_strongest": null, "kinetic_energy_and_motion": "Ir 44%, Ba 35%, O 20%; turns Ir₂O₉ groups"}, {"frequency_cm-1": 195, "symmetry": "A1g", "area_percent_of_strongest": null, "kinetic_energy_and_motion": "Ir 83%, O 16%; bends Ir₂O₉ groups"}, {"frequency_cm-1": 223, "symmetry": "Eg", "area_percent_of_strongest": null, "kinetic_energy_and_motion": "O 100%; bends Ir₂O₉ groups"}, {"frequency_cm-1": 228, "symmetry": "A1g", "area_percent_of_strongest": null, "kinetic_energy_and_motion": "O 98%; bends Ir₂O₉ groups"}, {"frequency_cm-1": 257, "symmetry": "Eg", "area_percent_of_strongest": null, "kinetic_energy_and_motion": "O 86%; bends Ir₂O₉ groups"}, {"frequency_cm-1": 293, "symmetry": "Eg", "area_percent_of_strongest": null, "kinetic_energy_and_motion": "O 94%; bends Ir₂O₉ groups"}, {"frequency_cm-1": 307, "symmetry": "Eg", "area_percent_of_strongest": null, "kinetic_energy_and_motion": "O 98%; bends Ir₂O₉ groups"}, {"frequency_cm-1": 327, "symmetry": "A1g", "area_percent_of_strongest": null, "kinetic_energy_and_motion": "O 95%; bends Ir₂O₉ groups"}, {"frequency_cm-1": 404, "symmetry": "Eg", "area_percent_of_strongest": null, "kinetic_energy_and_motion": "O 94%; bends Ir₂O₉ groups"}, {"frequency_cm-1": 461, "symmetry": "Eg", "area_percent_of_strongest": null, "kinetic_energy_and_motion": "O 100%; stretches Ir–O antisymmetrically"}, {"frequency_cm-1": 506, "symmetry": "Eg", "area_percent_of_strongest": null, "kinetic_energy_and_motion": "O 96%; stretches Ir–O"}, {"frequency_cm-1": 534, "symmetry": "A1g", "area_percent_of_strongest": null, "kinetic_energy_and_motion": "O 93%; stretches Ir–O symmetrically"}, {"frequency_cm-1": 678, "symmetry": "Eg", "area_percent_of_strongest": null, "kinetic_energy_and_motion": "O 91%; stretches Ir–O antisymmetrically"}, {"frequency_cm-1": 708, "symmetry": "Eg", "area_percent_of_strongest": null, "kinetic_energy_and_motion": "O 91%; stretches Ir–O antisymmetrically"}, {"frequency_cm-1": 754, "symmetry": "A1g", "area_percent_of_strongest": null, "kinetic_energy_and_motion": "O 97%; stretches Ir–O symmetrically"}], "optical_modes_by_where_symmetry_allows_them": {"Raman": "6A1g + 14Eg", "infrared": "7A2u + 13Eu", "neither Raman nor infrared": "6A1u + 8A2g"}, "mean_electronic_permittivity_in_PBEsol": null}, "ground_state": {"method": "r²SCAN", "program": "dft", "energy_above_hull_meV_per_atom": 0, "magnetic_order": "antiferromagnetic"}, "notes_on_the_results": {"notes": ["By the unsettled areas, the line of largest area, at 327 cm⁻¹ and of symmetry A1g, has an efficiency of 94450 × 10⁻⁹ per cm and steradian, and 46% of the area of all the lines. Together, they have 206443 × 10⁻⁹ per cm and steradian.", "The line at 534 cm⁻¹ is 78% as strong as the strongest, so the calculation's error could make them change places.", "In the vibration at 327 cm⁻¹, with the largest move of an atom taken as 0.1 Å, the first-order changes of length include −0.04 to +0.10 Å for Ba–O (2.87 to 2.98 Å long, and changing most at 2.87).", "For the three strongest lines by the unsettled areas, the sites with at least 15% of the kinetic energy are: O2 (93%) in the A1g line at 327 cm⁻¹; O1 (89%) in the A1g line at 534 cm⁻¹; Ir (83%) in the A1g line at 195 cm⁻¹. An element's sites are numbered in the structure's order.", "With a least direct gap of only 0.56 eV in PBEsol, the Raman strengths are rough, and in our test a gap of 1.2 eV gave ZnO the wrong strongest line. They grow fast as a gap narrows, so any error in the gap shows in them, and a laser of 2.33 eV that is near the real gap, or above it, gives other strengths, by resonance.", "A separate calculation of its harmonic spectrum, by frozen waves, found no imaginary mode at its own wavevectors.", "The remaining notes are on the crystal's structure and ground state.", "Without a U, the gap in r²SCAN of a compound with moments on an open d shell can be several times too narrow."]}, "run_times": {"this_property": ["r²SCAN finite-difference Γ-point phonons with their ground state (28 atoms, 54 k-points, spin-polarised): 28 min on 16 vCPUs (AMD EPYC).", "PBEsol single point (28 atoms, 3×3×3 k-mesh, spin-polarised): 25 s on 4 vCPUs (AMD EPYC).", "PBEsol single point (28 atoms, 108 k-points, spin-polarised): 20 s on 16 vCPUs (AMD EPYC).", "PBEsol DFPT Raman tensors and χ⁽²⁾ with their ground state (28 atoms, 3×3×3 k-mesh, 6×6×6 k-mesh for the field's response in a reduced basis, spin-polarised): 60 min on 16 vCPUs (AMD EPYC).", "PBEsol single point with band energies, 2 runs (28 atoms, 108 k-points, spin-polarised): 30 s (bands at 26 k-points) and 40 s (bands at 60 k-points) on 16 vCPUs (AMD EPYC).", "Together these used 24 vCPU-hours."]}}